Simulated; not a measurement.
{"property": "hyperfine couplings of a paramagnetic defect, as ESR and ENDOR would see them", "host": "bulk hexagonal BN", "formula": "BN", "defect": "Be on a site of B next to a vacancy of B", "symbol": "Be_B–v_B", "charge": -1, "spin_S": "1/2", "method": "Every coupling is calculated by DFT, and not measured, in the plane-wave PAW program VASP 6.6.1 (a patched build), with the tensors as in Szász, Hornos, Marsman and Gali (Phys. Rev. B 88, 075202). Each is under its method's name: the screened hybrid HSE06; DD-PBE0, an unscreened hybrid with a share of 1/ε∞ = 0.262 of exact exchange (with ε∞ from r²SCAN in our DFT code); the meta-GGA r²SCAN; or the GGA PBEsol. With less exact exchange a trapped carrier tends to spread further. The cell has 168 sites, on the measured lattice (Wyckoff, Crystal Structures, volume 1, 1963), with the Γ point alone, a cutoff of 400 eV and the PAW files B, Be_sv and N. The starting structure and the spin came from an earlier search over sites, shapes and spins, in r²SCAN and HSE06 in our DFT code. HSE06 relaxed it at that spin, aiming at forces under 0.05 eV/Å. Each method was then made self-consistent at that one structure and spin, from HSE06's orbitals. The contact term includes VASP's perturbative term for the core's polarisation at B and N, which VASP finds with a GGA's potential in every method. The calculation is scalar-relativistic, with no spin–orbit coupling, and so has no g shift and no orbital term. It has no vibrations either. Nuclear spins, moments and abundances are from EasySpin's table, after Stone (IAEA INDC(NDS)-0658 and 0650).", "lab_check": "For nuclei other than transition-metal guests' own, the method passed its check against 73 measured couplings of 45 centres: HSE06's median error in a coupling's size was 7%, with 65 within 30%. DD-PBE0's was 7%, r²SCAN's 10% and PBEsol's 19%. HSE06's median error in 16 measured quadrupole couplings' sizes was 8%, and 58 of 71 centres had the point group of their source's model. Signs weren't checked, and many of the measured values were read from abstracts or from others' tables. Another 8 measured centres have no finished calculation.", "known_error": "In tests in HSE06 on a few centres, the largest coupling of the atom with the most spin changed by up to 7% in a cell twice as large (5 centres, in SiC, AlN, Si₃N₄ and HfO₂), by up to 3% with a higher cutoff and finer grids (9 centres), and by under 1% when relaxed further (10). In the first two of those tests, weaker couplings changed by up to 11% and 6%. All of those were at the Γ point. For five more centres in smaller cells of InGaZnO₄, In₂O₃ and ZnO, three of them at a mean-value point, the higher cutoff and finer grids changed none by over 4%. In narrower gaps the spin reaches further, and the errors are larger: for Se⁺ in Si, in PBEsol, 512 sites on a mesh changed the nearest Si's coupling by about 20%, and a weaker one by over a factor of two. Each PAW file was tested on a few small radicals or free ions, against all-electron X2C in PySCF in the same functional, with the coupling's operator by our own code. Each isotope below has VASP's error in a for the worst test with s-like spin, and for the worst with pure p or d spin, whose a comes from polarisation alone, where there was such a test. Those errors are percentages of the all-electron HSE06 value, and a positive one lies on the side away from zero. With p or d spin, much of r²SCAN's and PBEsol's difference from HSE06 in a is this error in the core's treatment, so b and the atoms' spins compare the functionals more fairly. The field gradients weren't tested in that way. Quadrupole couplings of B, Zn, Ga, Ge and In may be somewhat off. Searching 61 defects again, with three times the random moves, found a lower state at 7 of their 183 stable charges (4%).", "definitions": "Couplings are for H = S·A·I, with the state's whole spin S, and include the sign of the isotope's magnetic moment. The isotropic part a is the contact term. The axial part b is half of the dipolar principal value of largest size, so an axial tensor has a + 2b along its axis and a − b across it. At g = 2, 28.0 MHz splits a line by 1 mT. Vzz is the electric field gradient's principal value of largest size, and η is |Vxx − Vyy|/|Vzz|. In the methods other than HSE06, b and Vzz are from the principal values whose axes lie nearest to HSE06's. An atom's spin is the net spin, in electrons, of all the space that is nearer to it than to any other atom, so a vacancy's is shared among its neighbours. The parts by angular momentum are those within its PAW sphere, which misses much of a diffuse orbital and can take in some of a neighbour's. Places are in Å from the defect's middle. They and the axes are in the Cartesian frame of the primitive cell below. A small v is a vacancy.", "notes": ["The quadrupole coupling of Be may be somewhat too large, through its PAW file.", "In r²SCAN the a of Be is a little rough. "], "structure_in_HSE06": {"in_words": "One Be lies 0.35 Å from a 3-fold site of B, with 3 N at 1.58 to 1.75 Å. A 3-fold site of B is empty, 2.15 Å from the Be. Of the host's other atoms, these have drawn together: N–N from 2.50 to 1.59 Å.", "atoms_as_element_x_y_z_spin": ["Be -0.53 -0.94 -0.01 0.00", "N -0.48 0.82 -0.02 0.04", "N 0.27 2.22 -0.01 0.00", "N 0.66 -1.97 0.02 0.01", "N -1.93 -1.84 -0.01 0.00", "N 2.02 0.04 0.40 0.82"]}, "spin_on_all_atoms_by_element": {"HSE06": {"B": 0.03, "Be": 0.0, "N": 0.97}, "DD-PBE0": {"B": 0.03, "Be": 0.0, "N": 0.97}, "r²SCAN": {"B": 0.02, "Be": 0.0, "N": 0.98}, "PBEsol": {"B": 0.05, "Be": 0.0, "N": 0.95}}, "isotopes": {"⁹Be": {"I": "3/2", "γ/2π_MHz/T": -5.983, "Q_barn": 0.0529, "natural_abundance_percent": 100.0, "tests_on_radicals": {"with s-like spin": {"all_electron_a_in_HSE06_MHz": -180, "VASP's_error_percent": {"HSE06": 0, "r²SCAN": -8, "PBEsol": 1}}, "VASP's_error_in_b_in_HSE06_percent": -4}}, "¹⁴N": {"I": "1", "γ/2π_MHz/T": 3.078, "Q_barn": 0.02044, "natural_abundance_percent": 99.632, "tests_on_radicals": {"with s-like spin": {"all_electron_a_in_HSE06_MHz": 127, "VASP's_error_percent": {"HSE06": 2, "r²SCAN": 13, "PBEsol": 5}}, "with pure p spin": {"all_electron_a_in_HSE06_MHz": 26.2, "VASP's_error_percent": {"HSE06": 6, "r²SCAN": 67, "PBEsol": 22}}, "VASP's_error_in_b_in_HSE06_percent": 3}}, "¹¹B": {"I": "3/2", "γ/2π_MHz/T": 13.663, "Q_barn": 0.04059, "natural_abundance_percent": 80.1, "tests_on_radicals": {"with s-like spin": {"all_electron_a_in_HSE06_MHz": 375, "VASP's_error_percent": {"HSE06": 1, "r²SCAN": 2, "PBEsol": 4}}, "with pure p spin": {"all_electron_a_in_HSE06_MHz": -22.0, "VASP's_error_percent": {"HSE06": 99, "r²SCAN": -81, "PBEsol": 5}}, "VASP's_error_in_b_in_HSE06_percent": 2}}}, "about_the_shells": "No symmetry was imposed on the runs. The approximate point group has those of the crystal's operations that keep the nearby atoms within 0.07 Å (0.2 Å in a flexible network, if its bonds match), and the main spins and their couplings within 15%, in HSE06 or on a mesh if one was run. Spins and tensors are averaged over it, since the supercell and its k-point often have less symmetry than the defect. Where they split like nuclei by more than that, the group found is too low. A shell is the nuclei of one element that lie about as far from the defect's middle and whose principal values match within about 5% of the largest, by symmetry or by chance. Its values are their mean, and its place, neighbours and axis are those of one of them. Only the defect's own atoms, those with the most spin and the most strongly coupled are given, and none that lies nearly as close to the defect's image in the next cell. The values are for one frozen structure, whose spin can be gathered on fewer atoms than ESR finds. A real centre that hops or tunnels between like distortions shows their average, and one on another of the host's sites may differ.", "approximate_point_group": "C1", "shells": [{"nucleus": "⁹Be", "count": 1, "role": "the defect's own", "place_Å": "-0.53 -0.94 -0.01", "from_the_nearest_atom_with_the_most_spin_Å": 2.77, "neighbours": "3 N at 1.58 to 1.75 Å", "spin_on_each_atom": {"HSE06": 0.0, "DD-PBE0": 0.0, "r²SCAN": 0.0, "PBEsol": 0.003}, "spin_in_its_sphere_in_HSE06": {"p": 0.001}, "isotropic_a_MHz": {"HSE06": 0.09, "DD-PBE0": 0.1, "r²SCAN": 0.0, "PBEsol": -0.22}, "axial_b_MHz": {"HSE06": -0.46, "DD-PBE0": -0.46, "r²SCAN": -0.44, "PBEsol": -0.41}, "principal_values_in_HSE06_MHz": [-0.83, 0.75, 0.34], "axis_of_b_in_HSE06": "0.84 0.52 0.12", "quadrupole_coupling_eQVzz/h_MHz": {"HSE06": 1.98, "DD-PBE0": 1.98, "r²SCAN": 1.89, "PBEsol": 1.92}, "η_in_HSE06": 0.21}, {"nucleus": "¹⁴N", "count": 1, "role": "the one with the most spin in HSE06", "place_Å": "2.02 0.04 0.40", "neighbours": "2 B at 1.39 to 1.41 Å", "spin_on_each_atom": {"HSE06": 0.817, "DD-PBE0": 0.82, "r²SCAN": 0.806, "PBEsol": 0.74}, "spin_in_its_sphere_in_HSE06": {"s": 0.034, "p": 0.559}, "isotropic_a_MHz": {"HSE06": 65.8, "DD-PBE0": 66.0, "r²SCAN": 86.4, "PBEsol": 51.9}, "core's_part_of_a_in_HSE06_MHz": -40.1, "axial_b_MHz": {"HSE06": 40.4, "DD-PBE0": 40.5, "r²SCAN": 40.3, "PBEsol": 36.4}, "principal_values_in_HSE06_MHz": [146, 27.1, 23.7], "axis_of_b_in_HSE06": "0.87 -0.46 0.14", "quadrupole_coupling_eQVzz/h_MHz": {"HSE06": 4.6, "DD-PBE0": 4.62, "r²SCAN": 4.43, "PBEsol": 3.94}, "η_in_HSE06": 0.16}, {"nucleus": "¹¹B", "count": 1, "place_Å": "3.09 0.88 0.11", "from_the_nearest_atom_with_the_most_spin_Å": 1.39, "neighbours": "3 N at 1.39 to 1.45 Å", "spin_on_each_atom": {"HSE06": 0.006, "DD-PBE0": 0.006, "r²SCAN": 0.001, "PBEsol": 0.01}, "spin_in_its_sphere_in_HSE06": {"s": -0.002, "p": -0.005}, "isotropic_a_MHz": {"HSE06": -13.2, "DD-PBE0": -13.3, "r²SCAN": -19.1, "PBEsol": -8.84}, "core's_part_of_a_in_HSE06_MHz": 1.19, "axial_b_MHz": {"HSE06": 6.84, "DD-PBE0": 6.86, "r²SCAN": 6.67, "PBEsol": 6.19}, "principal_values_in_HSE06_MHz": [-22.2, -17.8, 0.5], "axis_of_b_in_HSE06": "0.68 0.66 -0.31", "quadrupole_coupling_eQVzz/h_MHz": {"HSE06": 3.6, "DD-PBE0": 3.62, "r²SCAN": 3.64, "PBEsol": 3.31}, "η_in_HSE06": 0.18}, {"nucleus": "¹¹B", "count": 1, "place_Å": "1.89 -1.34 0.13", "from_the_nearest_atom_with_the_most_spin_Å": 1.41, "neighbours": "3 N at 1.39 to 1.44 Å", "spin_on_each_atom": {"HSE06": 0.004, "DD-PBE0": 0.004, "r²SCAN": -0.001, "PBEsol": 0.007}, "spin_in_its_sphere_in_HSE06": {"s": -0.002, "p": -0.007}, "isotropic_a_MHz": {"HSE06": -12.2, "DD-PBE0": -12.3, "r²SCAN": -17.9, "PBEsol": -7.68}, "core's_part_of_a_in_HSE06_MHz": 1.41, "axial_b_MHz": {"HSE06": 5.83, "DD-PBE0": 5.85, "r²SCAN": 5.57, "PBEsol": 5.21}, "principal_values_in_HSE06_MHz": [-20.0, -16.0, -0.51], "axis_of_b_in_HSE06": "0.17 0.95 0.26", "quadrupole_coupling_eQVzz/h_MHz": {"HSE06": 3.68, "DD-PBE0": 3.7, "r²SCAN": 3.74, "PBEsol": 3.41}, "η_in_HSE06": 0.41}, {"nucleus": "¹⁴N", "count": 1, "place_Å": "4.35 0.16 0.03", "from_the_nearest_atom_with_the_most_spin_Å": 2.36, "neighbours": "3 B at 1.43 to 1.45 Å", "spin_on_each_atom": {"HSE06": 0.043, "DD-PBE0": 0.042, "r²SCAN": 0.047, "PBEsol": 0.05}, "spin_in_its_sphere_in_HSE06": {"s": 0.005, "p": 0.032}, "isotropic_a_MHz": {"HSE06": 14.1, "DD-PBE0": 14.2, "r²SCAN": 15.3, "PBEsol": 12.6}, "core's_part_of_a_in_HSE06_MHz": -2.29, "axial_b_MHz": {"HSE06": 2.74, "DD-PBE0": 2.72, "r²SCAN": 2.98, "PBEsol": 3.07}, "principal_values_in_HSE06_MHz": [19.6, 11.4, 11.3], "axis_of_b_in_HSE06": "0.92 -0.17 -0.36", "quadrupole_coupling_eQVzz/h_MHz": {"HSE06": 0.36, "DD-PBE0": 0.36, "r²SCAN": 0.35, "PBEsol": 0.35}, "η_in_HSE06": 0.85}, {"nucleus": "¹⁴N", "count": 1, "place_Å": "-0.48 0.82 -0.02", "from_the_nearest_atom_with_the_most_spin_Å": 2.66, "neighbours": "1 B at 1.44 Å, 1 N at 1.59 Å and 1 Be at 1.75 Å", "spin_on_each_atom": {"HSE06": 0.036, "DD-PBE0": 0.036, "r²SCAN": 0.042, "PBEsol": 0.059}, "spin_in_its_sphere_in_HSE06": {"s": 0.005, "p": 0.025}, "isotropic_a_MHz": {"HSE06": 15.4, "DD-PBE0": 15.4, "r²SCAN": 17.5, "PBEsol": 16.8}, "core's_part_of_a_in_HSE06_MHz": -1.64, "axial_b_MHz": {"HSE06": 2.02, "DD-PBE0": 1.99, "r²SCAN": 2.36, "PBEsol": 3.1}, "principal_values_in_HSE06_MHz": [19.4, 13.4, 13.3], "axis_of_b_in_HSE06": "0.84 -0.50 0.23", "quadrupole_coupling_eQVzz/h_MHz": {"HSE06": 7.01, "DD-PBE0": 7.02, "r²SCAN": 6.97, "PBEsol": 6.49}, "η_in_HSE06": 0.02}, {"nucleus": "¹⁴N", "count": 1, "place_Å": "3.15 -2.04 0.06", "from_the_nearest_atom_with_the_most_spin_Å": 2.39, "neighbours": "3 B at 1.43 to 1.44 Å", "spin_on_each_atom": {"HSE06": 0.039, "DD-PBE0": 0.039, "r²SCAN": 0.043, "PBEsol": 0.046}, "spin_in_its_sphere_in_HSE06": {"s": 0.005, "p": 0.03}, "isotropic_a_MHz": {"HSE06": 12.4, "DD-PBE0": 12.5, "r²SCAN": 13.6, "PBEsol": 11.5}, "core's_part_of_a_in_HSE06_MHz": -2.16, "axial_b_MHz": {"HSE06": 2.55, "DD-PBE0": 2.53, "r²SCAN": 2.81, "PBEsol": 2.94}, "principal_values_in_HSE06_MHz": [17.5, 9.89, 9.84], "axis_of_b_in_HSE06": "-0.65 0.70 0.29", "quadrupole_coupling_eQVzz/h_MHz": {"HSE06": -0.28, "DD-PBE0": -0.28, "r²SCAN": -0.28, "PBEsol": -0.26}, "η_in_HSE06": 0.31}, {"nucleus": "¹¹B", "count": 1, "place_Å": "-1.89 1.13 0.00", "from_the_nearest_atom_with_the_most_spin_Å": 4.08, "neighbours": "3 N at 1.42 to 1.50 Å", "spin_on_each_atom": {"HSE06": 0.007, "DD-PBE0": 0.007, "r²SCAN": 0.009, "PBEsol": 0.011}, "spin_in_its_sphere_in_HSE06": {"s": 0.002, "p": 0.006}, "isotropic_a_MHz": {"HSE06": 9.05, "DD-PBE0": 8.99, "r²SCAN": 10.8, "PBEsol": 11.7}, "core's_part_of_a_in_HSE06_MHz": -0.74, "axial_b_MHz": {"HSE06": 1.42, "DD-PBE0": 1.4, "r²SCAN": 1.65, "PBEsol": 1.96}, "principal_values_in_HSE06_MHz": [11.9, 7.71, 7.56], "axis_of_b_in_HSE06": "0.95 -0.29 -0.09", "quadrupole_coupling_eQVzz/h_MHz": {"HSE06": 3.21, "DD-PBE0": 3.23, "r²SCAN": 3.22, "PBEsol": 2.9}, "η_in_HSE06": 0.23}], "agreement_between_methods": {"about": "Each is against HSE06. The overlap is 1 − Σ|s − s′|/Σ(|s| + |s′|) over all atoms, and is 1 where their spins are the same. The counts and the mean are over the shells above that have a principal value of 5 MHz or more in HSE06, and the mean is of the changes' sizes, in the principal value whose axis lies nearest to that of HSE06's largest. DD-PBE0 has nearly HSE06's share of exact exchange in this host, so their agreement is little test.", "DD-PBE0": {"overlap_of_the_atoms'_spins": 1.0, "shells_with_the_same_sign_of_a": "7 of 7", "same_strongest_shell": true, "mean_change_in_the_largest_principal_value_percent": 0}, "r²SCAN": {"overlap_of_the_atoms'_spins": 0.98, "shells_with_the_same_sign_of_a": "7 of 7", "same_strongest_shell": true, "mean_change_in_the_largest_principal_value_percent": 17}, "PBEsol": {"overlap_of_the_atoms'_spins": 0.92, "shells_with_the_same_sign_of_a": "7 of 7", "same_strongest_shell": true, "mean_change_in_the_largest_principal_value_percent": 16}}, "host_crystal": {"space_group": "P6_3/mmc", "primitive_cell_Å": ["2.5040 0.0000 0.0000", "-1.2520 2.1685 0.0000", "0.0000 0.0000 6.6610"], "supercell_matrix": [[-2, 3, -1], [-2, 3, 1], [5, 3, -1]], "nearest_image_Å": 12.8}, "run_times": ["a rough start in PBEsol or PBEsol+U, an HSE06 relaxation, and the couplings in HSE06 and then in the three other methods, in VASP (167 atoms): 5,317 s on 16 vCPUs (Intel Xeon)."]}